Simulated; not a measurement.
{"formula": "Au3P11", "space_group": "Cm", "property": "spontaneous polarisation and its reversal", "method": {"name": "r²SCAN, with a search for a non-polar structure from which the Berry phase could be followed, at 0 K", "program": "The DFT code, with our own scripts for that search", "known_error": "In our tests on eight crystals a second program repeated the reference's energy within about 4 meV per atom, but those references all had sound paths to their crystals, and lay less than 200 meV per atom above them."}, "notes": ["The reference was relaxed with its symmetry held, and is given with its own axes, origin and order of sites.", "References were sought only in the crystal's primitive cell. An antipolar order that needs a larger cell wasn't tried, and could lie far lower, even below the crystal.", "The values leave out spin–orbit coupling."], "caution": "Some of these results are doubtful; see the notes after them.", "values": {"spontaneous_polarisation_μC_per_cm2": null, "switching_barrier_upper_bound_meV_per_atom": null, "polar_well_depth_upper_bound_meV_per_atom": null, "ideal_switching_field_upper_bound_MV_per_cm": null, "reference_energy_above_the_crystal_meV_per_atom": 143, "reference_structure": {"space_group": "C2/m", "cell": {"a": 12.551, "b": 7.747, "c": 6.108, "beta": 116.23}, "sites": [["Au", "2a", 0, 0, 0], ["Au", "4i", 0.2859, 0, 0.6887], ["P", "2b", 0, 0.5, 0], ["P", "4i", 0.2073, 0, 0.2575], ["P", "8j", 0.026, 0.2796, 0.6961], ["P", "8j", 0.2158, 0.2597, 0.8011]]}}, "structure": {"cell": {"a": 12.907, "b": 7.536, "c": 6.506, "beta": 118.89}, "sites": [["Au", "2a", 0, 0, 0], ["Au", "2a", 0.3034, 0, 0.8752], ["Au", "2a", 0.6005, 0, 0.7998], ["P", "2a", 0.0996, 0, 0.7559], ["P", "2a", 0.5121, 0, 0.0583], ["P", "2a", 0.7823, 0, 0.7498], ["P", "4b", 0.0161, 0.2347, 0.5353], ["P", "4b", 0.0747, 0.2513, 0.2644], ["P", "4b", 0.2642, 0.2688, 0.5254], ["P", "4b", 0.3336, 0.3492, 0.292]], "relaxed_in": "r²SCAN", "starting_structure": "a calculated one from the Open Quantum Materials Database"}, "ground_state": {"method": "r²SCAN", "program": "dft", "energy_above_hull_meV_per_atom": 20, "magnetic_order": "none"}, "notes_on_the_results": {"notes": ["No polarisation or barrier is given. The reference is a non-polar structure halfway to the reversed crystal, but it has no gap, or one under 0.15 eV, in r²SCAN (whose gaps are usually too narrow). Each atom is taken straight to a nearby place of its kind in the reversed copy, so routes on which a group turns far, and most on which layers slide, aren't tried.", "Another reference, in space group C2/m, lies 162 meV per atom above the crystal. It gives no polarisation, since it has no gap, or one under 0.15 eV, in r²SCAN (whose gaps are usually too narrow).", "With no path to it, a reference this high says little of how firmly the crystal is polar, and no depth is given for the polar well.", "The remaining notes are on the crystal's structure and ground state.", "The crystal's relaxation moved far from the starting structure.", "At its size, the gap in r²SCAN is typically 20 to 40% too narrow, by our tests, and can be under half the real one."]}, "run_times": {"this_property": ["r²SCAN relaxation, 4 runs (14 atoms): from 11 s (144 k-points, 5 steps) to 14 s (144 k-points, 4 steps) on 16 vCPUs (AMD EPYC), summing to 50 s.", "r²SCAN single point, 2 runs (14 atoms, 384 k-points): 10 to 15 s each on 16 vCPUs (AMD EPYC).", "Together these used 20 vCPU-minutes."]}}